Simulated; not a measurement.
{"formula": "ZrTe3", "space_group": "Cmcm", "property": "one free layer's structure and bands, and the energy to peel it off the crystal", "method": {"name": "r²SCAN+rVV10", "program": "dft", "known_error": "In our tests its exfoliation energies lay within the wide scatter of measurements for three crystals and 35% under the one measurement for a fourth, and of gapless layers only graphene has been compared, whose work function it put 0.3 eV too low."}, "notes": ["The layer's values leave out spin–orbit coupling.", "The shortest contact between the crystal's layers is Te–Te.", "The layer was relaxed with about 14 Å of vacuum between its images, keeping its symmetry, and wasn't tested for distortions or unstable vibrations. Its cell is converged to about 0.3% by its stress, with any steps made between relaxations in fixed cells.", "The space group and the ground state are the bulk crystal's, as are the sizes of the errors in the later notes, though their warnings about the method hold for the layer too."], "caution": "Some of these results are doubtful; see the notes after them.", "values": {"exfoliation_energy_meV_per_Å2": 21.6, "exfoliation_energy_meV_per_atom": 63, "exfoliation_energy_from_a_better_stacking_meV_per_Å2": 23.7, "layer_band_gap_eV": 0.0, "layer_states_at_fermi_level_per_eV_per_atom": 0.32, "layer_work_function_eV": 5.1, "layer_magnetic_order": "none", "layer_thickness_between_outermost_nuclei_Å": 6.78, "layer_strain_when_freed_percent": {"least": -0.3, "greatest": 0.0}, "layer_spacing_in_the_crystal_Å": 10.27, "shortest_contact_between_layers_Å": 4.03}, "structure": {"free_layer": {"layer_group_in_its_standard_setting": "pmmn", "cell": {"a": 3.938, "b": 5.903, "gamma": 90.0}, "columns": ["element", "x", "y", "height_Å"], "atoms": [["Zr", 0.25, 0.75, -1.698], ["Zr", 0.75, 0.25, 1.698], ["Te", 0.75, 0.5108, -3.392], ["Te", 0.75, 0.9892, -3.392], ["Te", 0.25, 0.25, -0.539], ["Te", 0.75, 0.75, 0.539], ["Te", 0.25, 0.0108, 3.392], ["Te", 0.25, 0.4892, 3.392]], "relaxed_in": "r²SCAN+rVV10"}, "bulk_crystal": {"cell": {"a": 5.906, "b": 20.543, "c": 3.951}, "sites": [["Zr", "4c", 0, 0.168, 0.25], ["Te", "4c", 0, 0.7236, 0.25], ["Te", "8g", 0.2385, 0.9144, 0.25]], "relaxed_in": "r²SCAN+rVV10", "starting_structure": "a calculated one from the Alexandria database"}}, "ground_state": {"method": "r²SCAN+rVV10", "program": "dft", "energy_above_hull_meV_per_atom": 5, "magnetic_order": "none"}, "notes_on_the_results": {"notes": ["By an estimate from runs of rigid layers, the crystal would gain 2.0 meV/Å² by sliding its layers to another stacking.", "The remaining notes are on the crystal's structure and ground state.", "The crystal lies 5 meV per atom above another structure of this formula, a measured one (COD 1559502) in space group P2_1/m."]}, "run_times": {"this_property": ["r²SCAN+rVV10 single point, 22 runs (8 atoms): from 14 s to 51 s (both of those: 980 k-points) on 16 vCPUs (AMD EPYC), summing to 11 min.", "r²SCAN+rVV10 single point, 2 runs (8 atoms, 140 k-points, cell with vacuum): 21 to 25 s each on 4 vCPUs (AMD EPYC).", "r²SCAN+rVV10 relaxation in a fixed cell, 4 runs (8 atoms, 140 k-points, cell with vacuum): from 15 s to 20 s (both of those: 5 steps) on 16 vCPUs (AMD EPYC), summing to 71 s.", "r²SCAN+rVV10 single point with band energies (8 atoms, 140 k-points, bands at 117 k-points, cell with vacuum): 21 s on 16 vCPUs (AMD EPYC).", "Together these used 3.4 vCPU-hours."]}}